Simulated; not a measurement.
{"formula": "LiAgRhF6", "space_group": "P-31c", "property": "electric field gradients and quadrupole couplings", "method": {"name": "r²SCAN", "program": "dft", "known_error": "In our tests on 74 crystals, none a known magnet or with a U, 83 quadrupole couplings lay typically 10% from the measured ones, but small ones can be far off, and in four salts with nearly degenerate d orbitals Fe's Mössbauer splittings were mostly 1.6 to 3 times too large."}, "notes": ["The gradients are for atoms at rest. Vzz is the tensor's principal value of largest size. A coupling is the size of eQVzz/h, for the isotope's tabulated quadrupole moment Q (Stone, IAEA, INDC(NDS)-0833, 2021).", "The gradients are those of the magnetic state, whose order, uneven filling of the orbitals or slight distortion can give a site a gradient or an asymmetry that the structure's symmetry forbids. Where it makes a site's atoms differ, the largest is given. An NQR line leaves out the hyperfine field of that order, which would split it.", "The remaining notes are on the crystal's structure and ground state.", "Without a U, r²SCAN can turn an insulating oxide or halide with moments into a metal.", "r²SCAN can give a metal moments that are too large, or that the real one lacks, and can choose the wrong order."], "caution": "Some of these results are doubtful; see the notes after them.", "values": {"sites": {"Li": {"Vzz_1e21_V_per_m2": -0.02}, "Ag": {"Vzz_1e21_V_per_m2": -0.13, "asymmetry": 0.0}, "Rh": {"Vzz_1e21_V_per_m2": -7.29, "asymmetry": 0.0}, "F": {"Vzz_1e21_V_per_m2": 15.3, "asymmetry": 0.45}}}, "structure": {"cell": {"a": 5.168, "c": 9.814}, "sites": [["Li", "2c", "1/3", "2/3", 0.25], ["Ag", "2b", 0, 0, 0], ["Rh", "2d", "2/3", "1/3", 0.25], ["F", "12i", 0.0109, 0.3657, 0.6398]], "relaxed_in": "r²SCAN", "starting_structure": "a calculated one from the Alexandria database"}, "ground_state": {"method": "r²SCAN", "program": "dft", "energy_above_hull_meV_per_atom": 0, "magnetic_order": "ferromagnetic"}, "notes_on_the_results": {"notes": ["At Ag, Rh and F, a coarser mesh of k-points may change the gradient by up to a quarter, or by 0.04 × 10²¹ V/m² where it is small.", "At Li the asymmetry comes out as 0.00, with Vzz along c, and 7Li's coupling and highest NQR line as 0.024 and 0.012 MHz. Only Vzz is given as a value, and it shows only that the gradient is near zero, since in a metal so small a one may be mostly the k-mesh's noise.", "The remaining notes are on the crystal's structure and ground state.", "The Ag and Rh ions lie on a symmetry axis and, by a rough count from the net moment, may have their d level partly filled, and no run started from a Jahn–Teller distortion that alternates from ion to ion. So r²SCAN could have missed a gap that needs such a distortion, or an order of the orbitals or charges.", "The ground state leaves out spin–orbit coupling, which is strong on Rh, and can change or remove the moments, and with them the order and any gap."]}, "run_times": {"this_property": ["r²SCAN single point with electric field gradients, 2 runs (18 atoms, spin-polarised): 24 s (500 k-points) and 47 s (1,008 k-points) on 16 vCPUs (AMD EPYC)."]}}